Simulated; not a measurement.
{"formula": "Ni3TeO6", "space_group": "R3", "property": "the elastic constants, and the bulk, shear and Young's moduli, in a hybrid", "method": {"name": "small strains in a hybrid, starting from the crystal as relaxed in B3LYP", "program": "dft", "run_in": "B3LYP", "as_run": ["The DFT code strained the relaxed crystal in B3LYP. Its stresses aren't corrected for its coarse k-mesh, since we make no such correction for a magnetic insulator."], "in_general": "The crystal is strained slightly along each independent direction, in the hybrid that relaxed it and its own magnetic order. Each cell's atoms are relaxed on a coarse k-mesh, and r²SCAN's change of stress on a fine one corrects for that, except in a magnetic or correlated insulator, or where a strain nearly closes r²SCAN's gap. The moduli are Hill's means at 0 K. The DFT code relaxes the crystal and each strained cell's atoms, and gives the stresses. Our own scripts combine them and fit the constants."}, "notes": ["The DFT code strained the relaxed crystal in B3LYP. Its stresses aren't corrected for its coarse k-mesh, since we make no such correction for a magnetic insulator."], "values": {"bulk_modulus_in_GPa": 166, "shear_modulus_in_GPa": 81, "Young's_modulus_in_GPa": 208}, "structure": {"cell": {"a": 5.156, "c": 13.946}, "sites": [["Ni", "3a", 0, 0, 0], ["Ni", "3a", 0, 0, 0.2036], ["Ni", "3a", 0, 0, 0.4929], ["Te", "3a", 0, 0, 0.6937], ["O", "9b", 0.03, 0.6921, 0.7631], ["O", "9b", 0.0416, 0.3718, 0.2694]], "relaxed_in": "B3LYP", "starting_structure": "a measured one from the Crystallography Open Database"}, "notes_on_the_results": {"notes": ["Elastic constants in GPa (atoms relaxed under strains of about 1%, x along a and y in the plane of a and b): C₁₁ = 294, C₁₂ = 125, C₁₃ = 99.8, C₃₃ = 260, C₄₄ = 73.9, C₁₄ = 8.7, C₁₅ = −2.6.", "A polycrystal, by Hill's mean: bulk modulus 166 GPa, shear modulus 80.6 GPa, Young's modulus 208 GPa, Poisson's ratio 0.29."]}, "run_times": {"this_calculation": ["B3LYP relaxation in a fixed cell for the elastic constants, 5 runs (20 atoms, 32 k-points, spin-polarised, 4 steps): 52 to 63 s each on 16 vCPUs (AMD EPYC), summing to 5.0 min."]}}